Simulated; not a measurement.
{"series": "F, at the dangling bond that H114 leaves in a stack of HfO₂/SiO₂ on Si(001), and in stacks of the same bonding, by the channel's share of Ge", "what_changes": "the channel's share of Ge", "about": "These values are gathered from the members' own records, and the series may have further members that aren't given here. A pair of members is compared in the methods that have both. The methods disagree on it if two put it in opposite orders, each by more than any stated margin, and it's otherwise too close to tell if one is within that margin. Signs are counted likewise. A percentage is null where the mean size is within the margin. Agreement between methods doesn't show that they're right.", "quantities": [{"quantity": "the binding energy against the free atoms or radicals, in eV, with the Fermi level at mid-gap in the material that each member names", "methods_and_checks": [{"for": ["0%: a dangling bond on Si, backed by two Si and one O, with Si"], "about": "Plane-wave PAW DFT, with waves that fade out about a cutoff of 510 eV and end at 561, the one k-point (¼, ¼, ¼) and 0.01 eV of Gaussian smearing. The meta-GGA r²SCAN and the screened hybrid HSE06 each relaxed all the atoms, at a fixed lattice. The learned potential PET-MAD proposed the forms. Each defect is in its lowest held charge, and a group such as OH is whole unless a note says otherwise. A layer's band edges are calculated apart, in the same functional on a k-mesh, and lined up by the potential at its inner atoms. They are the bulk material's, and lack a thin layer's confinement, though a monolayer's are those of the lone sheet. A crystal's have r²SCAN's shift from spin–orbit coupling, which nothing else has, and a glass's lie in the tails of its bands. Against 10 measured activation energies of H₂'s reaction with dangling bonds and of the H's loss, with zero-point terms, HSE06 was 0.35 eV off on average (16% of their size). That missed our marks, but beat predicting no change between like cases. The others' mean misses were: HISS 0.36 eV (17%), r²SCAN 0.39 eV (18%). At the Si and Ge of a channel, its barriers counted from H₂ in the gas were on average 0.33 eV too low (21%), and its energies to free an H atom 0.48 eV too high (18%). Some of the measured barriers count from H₂ dissolved in the oxide, which could move that first error by 0.1 eV (6%) either way. Those are all in Si, SiGe, SiC or SiO₂, and no other material's, passivant's or step's energy was checked. r²SCAN's anharmonic X–H stretches were on average 2.6% from 12 measured ones, some of them on free surfaces. That failed our check, as it did no better between like cases than predicting no change. Against 10 measured levels of dangling bonds at Si and SiC under SiO₂, HSE06 was 0.58 eV off on average (28% of the gap). That failed our check, as it did no better between like cases than predicting no change. On Si its +1/0 levels were on average 0.31 eV too low (28%), and its 0/−1 levels 0.13 eV too high (12%). On SiC those of a C adatom over a second-layer C, which may not be the measured centre, were 2.01 eV too high (62%). Against 46 measured levels of main-group defects in bulk crystals, placed in the middle of such stacks' channels, HSE06 gave a value for 43, and was 0.13 eV off on average (7% of the gap). That missed our marks, but beat predicting no change between like cases. Against 24 measured levels of transition metals placed likewise, HSE06 was 0.18 eV off on average (13% of the gap). That passed our check. Against 9 measured levels in insulators, which are less surely assigned, HSE06 gave a value for 7, and was 0.54 eV off on average (8% of the insulator's calculated gap), mostly too low. That missed our marks, but beat predicting no change between like cases. Against 36 measured valence offsets at insulators, HSE06 was 0.73 eV off on average (36% of their size), mostly too low. That missed our marks, but beat predicting no change between like cases. HSE06's isotropic hyperfine couplings were a median of 22% from 9 measured ones. That missed our marks, but beat predicting no change between like cases. For HfO₂/SiO₂ on Si(001), the HSE06 barrier for holes from Si into amorphous SiO₂, as a mean over its interfaces, is 0.61 eV (14%) under the median of 4 laboratories' measurements. For HfO₂/SiO₂ on Si(001), the HSE06 barrier for holes from amorphous HfO₂ into amorphous SiO₂, as a mean over its interfaces, is 0.54 eV (53%) under the median of 2 laboratories' measurements. For HfO₂/SiO₂ on Si(001), the HSE06 barrier for electrons from the valence edge of Si into amorphous SiO₂, as a mean over its interfaces, is 0.63 eV (15%) under the median of 2 laboratories' measurements. "}, {"for": ["25%: a dangling bond on Si, backed by two Ge and one O, with Si₀.₇₅Ge₀.₂₅"], "about": "Plane-wave PAW DFT, with waves that fade out about a cutoff of 510 eV and end at 561, the one k-point (¼, ¼, ¼) and 0.01 eV of Gaussian smearing. The meta-GGA r²SCAN and the screened hybrid HSE06 each relaxed all the atoms, at a fixed lattice. The learned potential PET-MAD proposed the forms. Each defect is in its lowest held charge, and a group such as OH is whole unless a note says otherwise. A layer's band edges are calculated apart, in the same functional on a k-mesh, and lined up by the potential at its inner atoms. They are the bulk material's, and lack a thin layer's confinement, though a monolayer's are those of the lone sheet. A crystal's have r²SCAN's shift from spin–orbit coupling, which nothing else has, and a glass's lie in the tails of its bands. Against 10 measured activation energies of H₂'s reaction with dangling bonds and of the H's loss, with zero-point terms, HSE06 was 0.35 eV off on average (16% of their size). That missed our marks, but beat predicting no change between like cases. The others' mean misses were: HISS 0.36 eV (17%), r²SCAN 0.39 eV (18%). At the Si and Ge of a channel, its barriers counted from H₂ in the gas were on average 0.33 eV too low (21%), and its energies to free an H atom 0.48 eV too high (18%). Some of the measured barriers count from H₂ dissolved in the oxide, which could move that first error by 0.1 eV (6%) either way. Those are all in Si, SiGe, SiC or SiO₂, and no other material's, passivant's or step's energy was checked. r²SCAN's anharmonic X–H stretches were on average 2.6% from 12 measured ones, some of them on free surfaces. That failed our check, as it did no better between like cases than predicting no change. Against 10 measured levels of dangling bonds at Si and SiC under SiO₂, HSE06 was 0.58 eV off on average (28% of the gap). That failed our check, as it did no better between like cases than predicting no change. On Si its +1/0 levels were on average 0.31 eV too low (28%), and its 0/−1 levels 0.13 eV too high (12%). On SiC those of a C adatom over a second-layer C, which may not be the measured centre, were 2.01 eV too high (62%). Against 46 measured levels of main-group defects in bulk crystals, placed in the middle of such stacks' channels, HSE06 gave a value for 43, and was 0.13 eV off on average (7% of the gap). That missed our marks, but beat predicting no change between like cases. Against 24 measured levels of transition metals placed likewise, HSE06 was 0.18 eV off on average (13% of the gap). That passed our check. Against 9 measured levels in insulators, which are less surely assigned, HSE06 gave a value for 7, and was 0.54 eV off on average (8% of the insulator's calculated gap), mostly too low. That missed our marks, but beat predicting no change between like cases. Against 36 measured valence offsets at insulators, HSE06 was 0.73 eV off on average (36% of their size), mostly too low. That missed our marks, but beat predicting no change between like cases. HSE06's isotropic hyperfine couplings were a median of 22% from 9 measured ones. That missed our marks, but beat predicting no change between like cases. For HfO₂/SiO₂ on Si₀.₇₅Ge₀.₂₅(001), the HSE06 barrier for holes from amorphous HfO₂ into amorphous SiO₂, as a mean over its interfaces, is 0.54 eV (53%) under the median of 2 laboratories' measurements. "}, {"for": ["50%: a dangling bond on Si, backed by one Ge, one O and one Si, with Si₀.₅Ge₀.₅"], "about": "Plane-wave PAW DFT, with waves that fade out about a cutoff of 510 eV and end at 561, the one k-point (¼, ¼, ¼) and 0.01 eV of Gaussian smearing. The meta-GGA r²SCAN and the screened hybrid HSE06 each relaxed all the atoms, at a fixed lattice. The learned potential PET-MAD proposed the forms. Each defect is in its lowest held charge, and a group such as OH is whole unless a note says otherwise. A layer's band edges are calculated apart, in the same functional on a k-mesh, and lined up by the potential at its inner atoms. They are the bulk material's, and lack a thin layer's confinement, though a monolayer's are those of the lone sheet. A crystal's have r²SCAN's shift from spin–orbit coupling, which nothing else has, and a glass's lie in the tails of its bands. Against 10 measured activation energies of H₂'s reaction with dangling bonds and of the H's loss, with zero-point terms, HSE06 was 0.35 eV off on average (16% of their size). That missed our marks, but beat predicting no change between like cases. The others' mean misses were: HISS 0.36 eV (17%), r²SCAN 0.39 eV (18%). At the Si and Ge of a channel, its barriers counted from H₂ in the gas were on average 0.33 eV too low (21%), and its energies to free an H atom 0.48 eV too high (18%). Some of the measured barriers count from H₂ dissolved in the oxide, which could move that first error by 0.1 eV (6%) either way. Those are all in Si, SiGe, SiC or SiO₂, and no other material's, passivant's or step's energy was checked. r²SCAN's anharmonic X–H stretches were on average 2.6% from 12 measured ones, some of them on free surfaces. That failed our check, as it did no better between like cases than predicting no change. Against 10 measured levels of dangling bonds at Si and SiC under SiO₂, HSE06 was 0.58 eV off on average (28% of the gap). That failed our check, as it did no better between like cases than predicting no change. On Si its +1/0 levels were on average 0.31 eV too low (28%), and its 0/−1 levels 0.13 eV too high (12%). On SiC those of a C adatom over a second-layer C, which may not be the measured centre, were 2.01 eV too high (62%). Against 46 measured levels of main-group defects in bulk crystals, placed in the middle of such stacks' channels, HSE06 gave a value for 43, and was 0.13 eV off on average (7% of the gap). That missed our marks, but beat predicting no change between like cases. Against 24 measured levels of transition metals placed likewise, HSE06 was 0.18 eV off on average (13% of the gap). That passed our check. Against 9 measured levels in insulators, which are less surely assigned, HSE06 gave a value for 7, and was 0.54 eV off on average (8% of the insulator's calculated gap), mostly too low. That missed our marks, but beat predicting no change between like cases. Against 36 measured valence offsets at insulators, HSE06 was 0.73 eV off on average (36% of their size), mostly too low. That missed our marks, but beat predicting no change between like cases. HSE06's isotropic hyperfine couplings were a median of 22% from 9 measured ones. That missed our marks, but beat predicting no change between like cases. For HfO₂/SiO₂ on Si₀.₅Ge₀.₅(001), the HSE06 barrier for holes from amorphous HfO₂ into amorphous SiO₂, as a mean over its interfaces, is 0.54 eV (53%) under the median of 2 laboratories' measurements. For HfO₂/SiO₂ on Si₀.₅Ge₀.₅(001), the HSE06 barrier for electrons from Si₀.₅Ge₀.₅ into amorphous SiO₂, as a mean over its interfaces, is 0.75 eV (24%) under one laboratory's measurement. "}], "members": [{"member": "0%: a dangling bond on Si, backed by two Si and one O, with Si", "note": "The stack was built round an H atom at this site, so a larger passivant may have less room than one that was there as the insulator grew.", "HSE06": 6.23, "HISS": 6.35, "r²SCAN": 6.36}, {"member": "25%: a dangling bond on Si, backed by two Ge and one O, with Si₀.₇₅Ge₀.₂₅", "note": "The stack was built round an H atom at this site, so a larger passivant may have less room than one that was there as the insulator grew.", "HSE06": 6.23, "HISS": 6.36, "r²SCAN": 6.37}, {"member": "50%: a dangling bond on Si, backed by one Ge, one O and one Si, with Si₀.₅Ge₀.₅", "note": "The stack was built round an H atom at this site, so a larger passivant may have less room than one that was there as the insulator grew.", "HSE06": 6.23, "HISS": 6.36, "r²SCAN": 6.36}], "agreement": {"margin": 0.05, "all methods": {"on_each_member's_sign": {"agree": 3, "disagree": 0}, "on_each_pair's_order": {"agree": 0, "disagree": 0, "too_close_to_tell": 3}}, "HISS against HSE06": {"on_each_member's_sign": {"agree": 3, "disagree": 0}, "on_each_pair's_order": {"agree": 0, "disagree": 0, "too_close_to_tell": 3}, "mean_difference": 0.127, "mean_absolute_difference_as_percent_of_the_mean_size": 2.0, "mean_absolute_difference_in_changes_between_members_as_percent_of_their_mean_size": null}, "r²SCAN against HSE06": {"on_each_member's_sign": {"agree": 3, "disagree": 0}, "on_each_pair's_order": {"agree": 0, "disagree": 0, "too_close_to_tell": 3}, "mean_difference": 0.133, "mean_absolute_difference_as_percent_of_the_mean_size": 2.1, "mean_absolute_difference_in_changes_between_members_as_percent_of_their_mean_size": null}}}, {"quantity": "the energy that passivation takes up, in eV, with atoms exchanged with their elements and the Fermi level at mid-gap in the material that each member names", "methods_and_checks": [{"for": ["0%: a dangling bond on Si, backed by two Si and one O, with Si"], "about": "Plane-wave PAW DFT, with waves that fade out about a cutoff of 510 eV and end at 561, the one k-point (¼, ¼, ¼) and 0.01 eV of Gaussian smearing. The meta-GGA r²SCAN and the screened hybrid HSE06 each relaxed all the atoms, at a fixed lattice. The learned potential PET-MAD proposed the forms. Each defect is in its lowest held charge, and a group such as OH is whole unless a note says otherwise. A layer's band edges are calculated apart, in the same functional on a k-mesh, and lined up by the potential at its inner atoms. They are the bulk material's, and lack a thin layer's confinement, though a monolayer's are those of the lone sheet. A crystal's have r²SCAN's shift from spin–orbit coupling, which nothing else has, and a glass's lie in the tails of its bands. Against 10 measured activation energies of H₂'s reaction with dangling bonds and of the H's loss, with zero-point terms, HSE06 was 0.35 eV off on average (16% of their size). That missed our marks, but beat predicting no change between like cases. The others' mean misses were: HISS 0.36 eV (17%), r²SCAN 0.39 eV (18%). At the Si and Ge of a channel, its barriers counted from H₂ in the gas were on average 0.33 eV too low (21%), and its energies to free an H atom 0.48 eV too high (18%). Some of the measured barriers count from H₂ dissolved in the oxide, which could move that first error by 0.1 eV (6%) either way. Those are all in Si, SiGe, SiC or SiO₂, and no other material's, passivant's or step's energy was checked. r²SCAN's anharmonic X–H stretches were on average 2.6% from 12 measured ones, some of them on free surfaces. That failed our check, as it did no better between like cases than predicting no change. Against 10 measured levels of dangling bonds at Si and SiC under SiO₂, HSE06 was 0.58 eV off on average (28% of the gap). That failed our check, as it did no better between like cases than predicting no change. On Si its +1/0 levels were on average 0.31 eV too low (28%), and its 0/−1 levels 0.13 eV too high (12%). On SiC those of a C adatom over a second-layer C, which may not be the measured centre, were 2.01 eV too high (62%). Against 46 measured levels of main-group defects in bulk crystals, placed in the middle of such stacks' channels, HSE06 gave a value for 43, and was 0.13 eV off on average (7% of the gap). That missed our marks, but beat predicting no change between like cases. Against 24 measured levels of transition metals placed likewise, HSE06 was 0.18 eV off on average (13% of the gap). That passed our check. Against 9 measured levels in insulators, which are less surely assigned, HSE06 gave a value for 7, and was 0.54 eV off on average (8% of the insulator's calculated gap), mostly too low. That missed our marks, but beat predicting no change between like cases. Against 36 measured valence offsets at insulators, HSE06 was 0.73 eV off on average (36% of their size), mostly too low. That missed our marks, but beat predicting no change between like cases. HSE06's isotropic hyperfine couplings were a median of 22% from 9 measured ones. That missed our marks, but beat predicting no change between like cases. For HfO₂/SiO₂ on Si(001), the HSE06 barrier for holes from Si into amorphous SiO₂, as a mean over its interfaces, is 0.61 eV (14%) under the median of 4 laboratories' measurements. For HfO₂/SiO₂ on Si(001), the HSE06 barrier for holes from amorphous HfO₂ into amorphous SiO₂, as a mean over its interfaces, is 0.54 eV (53%) under the median of 2 laboratories' measurements. For HfO₂/SiO₂ on Si(001), the HSE06 barrier for electrons from the valence edge of Si into amorphous SiO₂, as a mean over its interfaces, is 0.63 eV (15%) under the median of 2 laboratories' measurements. "}, {"for": ["25%: a dangling bond on Si, backed by two Ge and one O, with Si₀.₇₅Ge₀.₂₅"], "about": "Plane-wave PAW DFT, with waves that fade out about a cutoff of 510 eV and end at 561, the one k-point (¼, ¼, ¼) and 0.01 eV of Gaussian smearing. The meta-GGA r²SCAN and the screened hybrid HSE06 each relaxed all the atoms, at a fixed lattice. The learned potential PET-MAD proposed the forms. Each defect is in its lowest held charge, and a group such as OH is whole unless a note says otherwise. A layer's band edges are calculated apart, in the same functional on a k-mesh, and lined up by the potential at its inner atoms. They are the bulk material's, and lack a thin layer's confinement, though a monolayer's are those of the lone sheet. A crystal's have r²SCAN's shift from spin–orbit coupling, which nothing else has, and a glass's lie in the tails of its bands. Against 10 measured activation energies of H₂'s reaction with dangling bonds and of the H's loss, with zero-point terms, HSE06 was 0.35 eV off on average (16% of their size). That missed our marks, but beat predicting no change between like cases. The others' mean misses were: HISS 0.36 eV (17%), r²SCAN 0.39 eV (18%). At the Si and Ge of a channel, its barriers counted from H₂ in the gas were on average 0.33 eV too low (21%), and its energies to free an H atom 0.48 eV too high (18%). Some of the measured barriers count from H₂ dissolved in the oxide, which could move that first error by 0.1 eV (6%) either way. Those are all in Si, SiGe, SiC or SiO₂, and no other material's, passivant's or step's energy was checked. r²SCAN's anharmonic X–H stretches were on average 2.6% from 12 measured ones, some of them on free surfaces. That failed our check, as it did no better between like cases than predicting no change. Against 10 measured levels of dangling bonds at Si and SiC under SiO₂, HSE06 was 0.58 eV off on average (28% of the gap). That failed our check, as it did no better between like cases than predicting no change. On Si its +1/0 levels were on average 0.31 eV too low (28%), and its 0/−1 levels 0.13 eV too high (12%). On SiC those of a C adatom over a second-layer C, which may not be the measured centre, were 2.01 eV too high (62%). Against 46 measured levels of main-group defects in bulk crystals, placed in the middle of such stacks' channels, HSE06 gave a value for 43, and was 0.13 eV off on average (7% of the gap). That missed our marks, but beat predicting no change between like cases. Against 24 measured levels of transition metals placed likewise, HSE06 was 0.18 eV off on average (13% of the gap). That passed our check. Against 9 measured levels in insulators, which are less surely assigned, HSE06 gave a value for 7, and was 0.54 eV off on average (8% of the insulator's calculated gap), mostly too low. That missed our marks, but beat predicting no change between like cases. Against 36 measured valence offsets at insulators, HSE06 was 0.73 eV off on average (36% of their size), mostly too low. That missed our marks, but beat predicting no change between like cases. HSE06's isotropic hyperfine couplings were a median of 22% from 9 measured ones. That missed our marks, but beat predicting no change between like cases. For HfO₂/SiO₂ on Si₀.₇₅Ge₀.₂₅(001), the HSE06 barrier for holes from amorphous HfO₂ into amorphous SiO₂, as a mean over its interfaces, is 0.54 eV (53%) under the median of 2 laboratories' measurements. "}, {"for": ["50%: a dangling bond on Si, backed by one Ge, one O and one Si, with Si₀.₅Ge₀.₅"], "about": "Plane-wave PAW DFT, with waves that fade out about a cutoff of 510 eV and end at 561, the one k-point (¼, ¼, ¼) and 0.01 eV of Gaussian smearing. The meta-GGA r²SCAN and the screened hybrid HSE06 each relaxed all the atoms, at a fixed lattice. The learned potential PET-MAD proposed the forms. Each defect is in its lowest held charge, and a group such as OH is whole unless a note says otherwise. A layer's band edges are calculated apart, in the same functional on a k-mesh, and lined up by the potential at its inner atoms. They are the bulk material's, and lack a thin layer's confinement, though a monolayer's are those of the lone sheet. A crystal's have r²SCAN's shift from spin–orbit coupling, which nothing else has, and a glass's lie in the tails of its bands. Against 10 measured activation energies of H₂'s reaction with dangling bonds and of the H's loss, with zero-point terms, HSE06 was 0.35 eV off on average (16% of their size). That missed our marks, but beat predicting no change between like cases. The others' mean misses were: HISS 0.36 eV (17%), r²SCAN 0.39 eV (18%). At the Si and Ge of a channel, its barriers counted from H₂ in the gas were on average 0.33 eV too low (21%), and its energies to free an H atom 0.48 eV too high (18%). Some of the measured barriers count from H₂ dissolved in the oxide, which could move that first error by 0.1 eV (6%) either way. Those are all in Si, SiGe, SiC or SiO₂, and no other material's, passivant's or step's energy was checked. r²SCAN's anharmonic X–H stretches were on average 2.6% from 12 measured ones, some of them on free surfaces. That failed our check, as it did no better between like cases than predicting no change. Against 10 measured levels of dangling bonds at Si and SiC under SiO₂, HSE06 was 0.58 eV off on average (28% of the gap). That failed our check, as it did no better between like cases than predicting no change. On Si its +1/0 levels were on average 0.31 eV too low (28%), and its 0/−1 levels 0.13 eV too high (12%). On SiC those of a C adatom over a second-layer C, which may not be the measured centre, were 2.01 eV too high (62%). Against 46 measured levels of main-group defects in bulk crystals, placed in the middle of such stacks' channels, HSE06 gave a value for 43, and was 0.13 eV off on average (7% of the gap). That missed our marks, but beat predicting no change between like cases. Against 24 measured levels of transition metals placed likewise, HSE06 was 0.18 eV off on average (13% of the gap). That passed our check. Against 9 measured levels in insulators, which are less surely assigned, HSE06 gave a value for 7, and was 0.54 eV off on average (8% of the insulator's calculated gap), mostly too low. That missed our marks, but beat predicting no change between like cases. Against 36 measured valence offsets at insulators, HSE06 was 0.73 eV off on average (36% of their size), mostly too low. That missed our marks, but beat predicting no change between like cases. HSE06's isotropic hyperfine couplings were a median of 22% from 9 measured ones. That missed our marks, but beat predicting no change between like cases. For HfO₂/SiO₂ on Si₀.₅Ge₀.₅(001), the HSE06 barrier for holes from amorphous HfO₂ into amorphous SiO₂, as a mean over its interfaces, is 0.54 eV (53%) under the median of 2 laboratories' measurements. For HfO₂/SiO₂ on Si₀.₅Ge₀.₅(001), the HSE06 barrier for electrons from Si₀.₅Ge₀.₅ into amorphous SiO₂, as a mean over its interfaces, is 0.75 eV (24%) under one laboratory's measurement. "}], "members": [{"member": "0%: a dangling bond on Si, backed by two Si and one O, with Si", "note": "The stack was built round an H atom at this site, so a larger passivant may have less room than one that was there as the insulator grew.", "HSE06": -5.45, "HISS": -5.7, "r²SCAN": -5.5}, {"member": "25%: a dangling bond on Si, backed by two Ge and one O, with Si₀.₇₅Ge₀.₂₅", "note": "The stack was built round an H atom at this site, so a larger passivant may have less room than one that was there as the insulator grew.", "HSE06": -5.45, "HISS": -5.72, "r²SCAN": -5.51}, {"member": "50%: a dangling bond on Si, backed by one Ge, one O and one Si, with Si₀.₅Ge₀.₅", "note": "The stack was built round an H atom at this site, so a larger passivant may have less room than one that was there as the insulator grew.", "HSE06": -5.45, "HISS": -5.71, "r²SCAN": -5.5}], "agreement": {"margin": 0.05, "all methods": {"on_each_member's_sign": {"agree": 3, "disagree": 0}, "on_each_pair's_order": {"agree": 0, "disagree": 0, "too_close_to_tell": 3}}, "HISS against HSE06": {"on_each_member's_sign": {"agree": 3, "disagree": 0}, "on_each_pair's_order": {"agree": 0, "disagree": 0, "too_close_to_tell": 3}, "mean_difference": -0.26, "mean_absolute_difference_as_percent_of_the_mean_size": 4.8, "mean_absolute_difference_in_changes_between_members_as_percent_of_their_mean_size": null}, "r²SCAN against HSE06": {"on_each_member's_sign": {"agree": 3, "disagree": 0}, "on_each_pair's_order": {"agree": 0, "disagree": 0, "too_close_to_tell": 3}, "mean_difference": -0.0533, "mean_absolute_difference_as_percent_of_the_mean_size": 1.0, "mean_absolute_difference_in_changes_between_members_as_percent_of_their_mean_size": null}}}]}